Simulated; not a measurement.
{"formula": "Sc2Rh5ZnGe2", "space_group": "P4/mbm", "property": "Bader charges", "method": {"name": "r²SCAN, with Bader's analysis of the density", "program": "our DFT code", "known_error": "In our tests on over 100 crystals, our DFT code's and VASP's mean charges of an element differed by 0.01 e in the median, and by about 0.3 e at most, in perchlorates, where our DFT code's match a calculation with all the electrons."}, "notes": ["Sites are numbered by element in the order of the structure's list, and are given only where an element's atoms differ by 0.05 e or more.", "A Bader charge is not an oxidation state: in a salt it's usually smaller, and in an alloy it also counts how the atoms share the space.", "Our own script averages the atoms' charges, and gives any maximum of the density on a bond between two like atoms of a non-metal or metalloid to those atoms.", "Electrons between the atoms, as in an electride, count as an atom's unless the density has a maximum there."], "values": {"mean_charges_e": {"Sc": 1.67, "Rh": -0.76, "Zn": 0.29, "Ge": 0.09}, "charges_of_unlike_sites_e": {"Rh1": -0.88, "Rh2": -0.73}, "mean_basin_volumes_Å3": {"Sc": 10.7, "Rh": 18.9, "Zn": 12.8, "Ge": 13.0}}, "structure": {"cell": {"a": 9.446, "c": 3.46}, "sites": [["Sc", "4g", 0.1711, 0.6711, 0], ["Rh", "2c", 0, 0.5, 0.5], ["Rh", "8j", 0.0686, 0.2026, 0.5], ["Zn", "2a", 0, 0, 0], ["Ge", "4g", 0.3706, 0.8706, 0]], "relaxed_in": "r²SCAN", "starting_structure": "a calculated one from the Alexandria database"}, "ground_state": {"method": "r²SCAN", "program": "our DFT code", "energy_above_hull_meV_per_atom": 63, "magnetic_order": "none"}, "run_times": {"this_property": ["Our DFT code, r²SCAN single point with Bader charges (20 atoms, 288 k-points): 28 s on 16 vCPUs (Intel Xeon)."]}}